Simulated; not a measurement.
{"formula": "Bi3Se4Br", "space_group": "C2/m", "property": "Bader charges", "method": {"name": "r²SCAN+rVV10, with Bader's analysis of the density", "program": "our DFT code", "known_error": "In our tests on over 100 crystals, our DFT code's and VASP's mean charges of an element differed by 0.01 e in the median, and by about 0.3 e at most, in perchlorates, where our DFT code's match a calculation with all the electrons."}, "notes": ["Sites are numbered by element in the order of the structure's list, and are given only where an element's atoms differ by 0.05 e or more.", "A Bader charge is not an oxidation state: in a salt it's usually smaller, and in an alloy it also counts how the atoms share the space.", "Our own script averages the atoms' charges, and gives any maximum of the density on a bond between two like atoms of a non-metal or metalloid to those atoms.", "The values leave out spin–orbit coupling.", "The remaining notes are on the crystal's structure and ground state.", "Without spin–orbit coupling, the gap in r²SCAN+rVV10 of a compound of Pb, Bi or Po can be far wider than the real one, as it is in PbTe and Bi₂Te₃.", "With spin–orbit coupling a gap in r²SCAN+rVV10 is usually too narrow, so it needn't be nearer the real one than the gap without."], "values": {"mean_charges_e": {"Bi": 1.14, "Se": -0.69, "Br": -0.66}, "charges_of_unlike_sites_e": {"Se1": -0.62, "Se2": -0.79, "Se3": -0.73, "Se4": -0.62}, "mean_basin_volumes_Å3": {"Bi": 25.0, "Se": 30.4, "Br": 33.4}}, "structure": {"cell": {"a": 20.664, "b": 4.077, "c": 12.048, "beta": 114.8}, "sites": [["Bi", "4i", 0.09, 0, 0.4664], ["Bi", "4i", 0.1489, 0, 0.9116], ["Bi", "4i", 0.3271, 0, 0.7624], ["Se", "4i", 0.0755, 0, 0.2284], ["Se", "4i", 0.2538, 0, 0.1424], ["Se", "4i", 0.3111, 0, 0.4765], ["Se", "4i", 0.4168, 0, 0.0095], ["Br", "4i", 0.4558, 0, 0.3337]], "relaxed_in": "r²SCAN+rVV10", "starting_structure": "a calculated one from the Materials Project"}, "ground_state": {"method": "r²SCAN+rVV10", "program": "our DFT code", "energy_above_hull_meV_per_atom": 4, "magnetic_order": "none"}, "run_times": {"this_property": ["Our DFT code, r²SCAN+rVV10 single point with Bader charges (16 atoms, 90 k-points): 21 s on 16 vCPUs (AMD EPYC)."]}}